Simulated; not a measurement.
{"formula": "AuCrSe4", "space_group": "P2/m", "property": "Raman spectrum", "method": {"name": "harmonic modes at Γ, from force constants by displacements in r²SCAN", "program": "The DFT code, with our own scripts for the modes and their symmetries", "known_error": "In our tests on 11 magnets with a gap, ten of them with a U, half of 62 measured Raman lines were met within 1.2%, and nine in ten within 3.8%."}, "notes": ["Only a few kinds of bond are examined in naming a mode's motion, so it may also stretch others.", "Scattering by magnons is left out.", "The values leave out spin–orbit coupling.", "The remaining notes are on the crystal's structure and ground state.", "r²SCAN can choose the wrong magnetic order, or give one to a crystal that really has none."], "caution": "The crystal's structure or ground state is in some doubt; see the notes after the results.", "structure": {"cell": {"a": 5.088, "b": 3.716, "c": 7.206, "beta": 91.69}, "sites": [["Au", "1a", 0, 0, 0], ["Cr", "1f", 0, 0.5, 0.5], ["Se", "2m", 0.3089, 0, 0.3961], ["Se", "2n", 0.2089, 0.5, 0.8244]], "relaxed_in": "r²SCAN", "starting_structure": "a calculated one, made by putting other elements into a structure from the Materials Project or the Crystallography Open Database and relaxing it with the learned potential PET-OMat"}, "values": {"lines_allowed_by_symmetry": 6, "strongest_line_cm-1": null, "strongest_line_percent_of_area": null, "strongest_line_efficiency_1e-9_per_cm_per_sr": null, "total_efficiency_1e-9_per_cm_per_sr": null, "lines": [{"frequency_cm-1": 131, "symmetry": "Ag", "kinetic_energy_and_motion": "Se 100%"}, {"frequency_cm-1": 149, "symmetry": "Bg", "kinetic_energy_and_motion": "Se 100%"}, {"frequency_cm-1": 150, "symmetry": "Ag", "kinetic_energy_and_motion": "Se 100%"}, {"frequency_cm-1": 172, "symmetry": "Bg", "kinetic_energy_and_motion": "Se 100%; stretches Au–Se"}, {"frequency_cm-1": 196, "symmetry": "Ag", "kinetic_energy_and_motion": "Se 100%; stretches Au–Se"}, {"frequency_cm-1": 241, "symmetry": "Ag", "kinetic_energy_and_motion": "Se 100%; stretches Se–Se"}], "optical_modes_by_where_symmetry_allows_them": {"Raman": "4Ag + 2Bg", "infrared": "3Au + 6Bu"}}, "ground_state": {"method": "r²SCAN", "program": "dft", "energy_above_hull_meV_per_atom": 0, "magnetic_order": "antiferromagnetic"}, "notes_on_the_results": {"notes": ["The lines' areas aren't calculated. The DFT code gives a magnet's only in a GGA, and in PBEsol without a U this one has no gap, or almost none.", "A separate calculation of its harmonic spectrum, by frozen waves, found no imaginary mode at its own wavevectors.", "The remaining notes are on the crystal's structure and ground state.", "Calculated moments can open a gap as narrow as this crystal's in one that is really a metal, as r²SCAN's do in TaSe₂, though a real gap may also be wider."]}, "run_times": {"this_property": ["r²SCAN finite-difference Γ-point phonons with their ground state (12 atoms, 144 k-points, spin-polarised): 14 min on 16 vCPUs (Intel Xeon).", "PBEsol single point (12 atoms, 36 k-points, spin-polarised): 20 s on 4 vCPUs (Intel Xeon).", "Together these used 3.7 vCPU-hours."]}}